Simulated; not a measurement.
{"formula": "RbClO3", "space_group": "R3m", "property": "the electronic and static permittivities, Born charges and optical vibrations at Γ", "method": {"name": "the dielectric response, starting from the crystal as relaxed in r²SCANh", "program": "our DFT code", "run_in": "r²SCANh", "as_run": ["Our DFT code calculated the response to a field and the vibrations at Γ by perturbation theory in r²SCANh, for the relaxed crystal."], "by_quantity": ["birefringence: r²SCANh, of the electrons alone, at long wavelengths; in size", "refractive index: r²SCANh, of the electrons alone, at long wavelengths"], "in_general": "Perturbation theory gives the electronic permittivity and, except in most magnets, the Born charges. Where it can't take the ground state's functional, another stands in. Harmonic vibrations give the ions' part. Against measurements, r²SCAN's electronic permittivity was typically 5% off (HSE06's 2%), at worst 31% high or 66% low, and the top frequency 3%. Across 120 crystals, r²SCAN's static permittivity was typically 4% off below 20, and 21% above. Our DFT code gives the electrons' response and force constants. A repeat uses VASP. Our own scripts take slopes where runs give only forces or Berry phases, impose symmetry and sum rules, find the modes, and apply Gonze and Lee's formulas."}, "notes": ["Our DFT code calculated the response to a field and the vibrations at Γ by perturbation theory in r²SCANh, for the relaxed crystal."], "structure": {"cell": {"a": 6.075, "c": 8.092}, "sites": [["Rb", "3a", 0, 0, 0], ["Cl", "3a", 0, 0, 0.4676], ["O", "9b", 0.1306, 0.8694, 0.3975]], "relaxed_in": "r²SCANh", "starting_structure": "a measured one from the Crystallography Open Database"}, "values": {"electronic_permittivity": 2.34, "static_permittivity": 5.4, "refractive_index": 1.53, "birefringence": 0.108, "lowest_optical_vibration_at_Γ_in_cm⁻¹": 79, "highest_vibration_at_Γ_without_the_longitudinal_shift_in_cm⁻¹": 977, "highest_vibration_at_Γ_with_the_longitudinal_shift_in_cm⁻¹": 1053}, "notes_on_the_results": {"notes": ["Electronic permittivity ε∞, with the ions held: 2.45 in the plane of a and b and 2.12 along c, with a mean of 2.34. Well below the gap and above the vibrations, the mean gives a refractive index of 1.530, and the birefringence is 0.108, with the lower index for a field along c.", "Born charges in e, as means over directions: Rb +1.25, Cl +2.30 (principal values +1.09, +2.91 and +2.91), O −1.18 (principal values −2.09, −0.82 and −0.65). For a shift and a field along c they are +1.17, +1.09 and −0.75.", "Static permittivity, with the ions free and the cell held: 5.42 in the plane of a and b and 5.24 along c, with a mean of 5.36. Of the 3.02 that the ions add to the mean, 1.57 comes from the vibration at 101 cm⁻¹ (kinetic energy 49% Rb, 30% O and 21% Cl), 1.00 from that at 79 cm⁻¹ (49% Rb, 29% O and 21% Cl) and 0.26 from that at 977 cm⁻¹ (62% O and 38% Cl). The polar vibrations' mean frequency, weighted by what each adds and taken over inverse squares, is 97 cm⁻¹.", "Optical vibrations at Γ, without the longitudinal shift, in cm⁻¹: 79*, 101* (×2), 129, 148* (×2), 493* (×2), 626*, 967*, 977* (×2). Those marked * are infrared-active. The lowest one's kinetic energy is 49% Rb, 29% O and 21% Cl, and the highest one's 62% O and 38% Cl. With the field that a long polar wave brings, the highest frequency in any direction is 1053 cm⁻¹."]}, "run_times": {"this_calculation": ["Our DFT code, r²SCANh DFPT Γ-point phonons with their ground state (5 atoms, 108 k-points): 2.5 min on 16 vCPUs (AMD EPYC).", "Our DFT code, r²SCANh single point (5 atoms, 32 k-points): 6 s on 16 vCPUs (Intel Xeon).", "Our DFT code, r²SCANh DFPT permittivity and Born charges with their ground state (5 atoms, 32 k-points): 14 s on 16 vCPUs (AMD EPYC).", "Together these used 46 vCPU-minutes."]}}